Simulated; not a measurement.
{"formula": "Ta2O5", "space_group": "Pmma", "property": "point defect", "of": {"defect": "O vacancy", "site_is_one_of": [["O", "2b", 0, 0.5, 0], ["O", "2e", 0.25, 0, 0.1238], ["O", "2f", 0.25, 0.5, 0.4335], ["O", "4i", 0.0644, 0, 0.6871]]}, "method": {"name": "r²SCAN supercell at one k-point, searched from several starting structures in PBEsol, corrected for its size, and set against HSE06's band edges", "program": "VASP 6.6.1, with our DFT code for the band edges and the permittivity, and pydefect 0.10.1 for the correction", "known_error": "Seven anion vacancies' levels were 0.6 eV from measured ones on average; formation energies were 0.5 eV off for Schottky and Frenkel pairs, nearly all in halides, and a like calculation of neutral oxygen vacancies was 0.8 eV off."}, "notes": ["The band edges are HSE06's, by our DFT code, 3.5 eV apart. Aligned by the mean electrostatic potential, HSE06's valence-band top lies 0.72 eV below r²SCAN's, and its conduction-band bottom 0.27 eV above r²SCAN's, whose gap is 2.47 eV with the supercell's settings. These values leave out spin–orbit coupling, which narrows the ground state's gap by 0.02 eV. Unless it is said below, a deep level stays put while those edges move, so its depth changes by that edge's shift.", "The remaining notes are on the crystal's structure and ground state.", "The gap in r²SCAN is typically 20 to 30% too narrow, by our tests."], "caution": "Some of these results are doubtful; see the notes after them.", "values": {"stable_charges": null, "transition_levels": null, "formation_energy_with_fermi_level_at_valence_band_top_eV": null, "formation_energy_with_fermi_level_in_mid_gap_eV": null}, "structure": {"cell": {"a": 7.337, "b": 3.841, "c": 6.178}, "sites": [["Ta", "2a", 0, 0, 0], ["Ta", "2e", 0.25, 0, 0.4677], ["O", "2b", 0, 0.5, 0], ["O", "2e", 0.25, 0, 0.1238], ["O", "2f", 0.25, 0.5, 0.4335], ["O", "4i", 0.0644, 0, 0.6871]], "relaxed_in": "r²SCAN", "starting_structure": "a calculated one from the Materials Project"}, "ground_state": {"method": "r²SCAN", "program": "our DFT code", "energy_above_hull_meV_per_atom": 43, "magnetic_order": "none"}, "notes_on_the_results": {"notes": ["By its imaginary polar vibration the perfect crystal would distort at 0 K, and these numbers are for the undistorted form.", "Charges from +2 to 0 were calculated, in a supercell of 56 atoms whose images lie 9.6 Å apart. There, at one mean-value k-point, away from Γ, VASP relaxed five defect structures with PBEsol, and then, with r²SCAN, the best at each charge that the defect held. A relaxation stops, often at its first step in the second functional, once it is predicted to gain under 4 meV more in the first or 8 meV in the second, and that gain is counted. One that runs out of steps may have up to 50 meV left. The size correction (after Kumagai and Oba) uses a static permittivity taken as 133 to over 200 by axis. In our DFT code's perturbation theory with r²SCAN a polar vibration is imaginary, at 113i cm⁻¹, so the crystal has no static permittivity of its own, and that vibration is taken as real and very soft. Of the four sites that O has, only three were calculated.", "The defect's levels aren't settled, since at a charge of +2 and 0 the whole cell rearranged. Started from the same rearrangement, the perfect supercell falls by 0.78 eV in PBEsol, so at the search's rough settings the crystal itself isn't stable.", "These further numbers aren't settled. A state at a charge of +2 isn't counted, since the whole cell rearranged. r²SCAN has only that state, and so no level. The formation energy in mid-gap is then −1.77 eV, under the conditions of growth that favour the defect most.", "The remaining notes are on the crystal's structure and ground state.", "The crystal lies 43 meV per atom above another structure of this formula, one built by analogy with a form of Nb₂O₅, in space group C2/c.", "Another structure of this formula, one from the Materials Project in space group C2/m, lies 29 meV per atom below the crystal."]}, "run_times": {"this_property": ["Our DFT code, r²SCAN single point (14 atoms, 48 k-points): 9 s on 4 vCPUs (AMD EPYC).", "Our DFT code, HSE06 single point with band energies (14 atoms, 72 k-points, bands at 1 k-point): 53 s on 16 vCPUs (AMD EPYC).", "Our DFT code, r²SCAN single point with band energies (14 atoms, 108 k-points, bands at 4 k-points): 10 s on 4 vCPUs (AMD EPYC).", "Our DFT code, r²SCAN DFPT Γ-point phonons, permittivity and Born charges with their ground state (14 atoms, 48 k-points, further k-points of its own for the field's response): 26 s on 16 vCPUs (AMD EPYC).", "pydefect, finite-size charge corrections, 4 runs: 2 to 3 s each on 4 vCPUs (AMD EPYC), summing to 11 s.", "Its runs, timed or not, include those on the perfect crystal, and any on an element, but not those behind its hull of competing phases."]}}